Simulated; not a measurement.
{"formula": "IrP3O9", "space_group": "Cc", "property": "spin–orbit splittings at the band edges", "method": {"name": "r²SCAN with spin–orbit coupling", "program": "dft", "known_error": "In our tests on 11 semiconductors with no atom heavier than tellurium, r²SCAN's split-off energies were typically 5% under the measured ones (in Carrier and Wei, arXiv:cond-mat/0403409), while its gaps are usually too narrow, and its spin splittings have had only one test against measurement (Sakano et al., arXiv:1205.3005)."}, "notes": ["The bands, and so the gap, were made self-consistent with spin–orbit coupling, with no atom moved.", "Coordinates of k are in the reciprocal axes of the conventional cell.", "The remaining notes are on the crystal's structure and ground state.", "A crystal with this formula and space group has been made, but this one began from another, predicted structure, and needn't have the same arrangement of atoms.", "In our tests on compounds of Rh, Ir, Pd, Pt or Au with oxygen or a halogen, the gap in r²SCAN was typically 30 to 50% narrower than HSE06's, which may itself be too wide.", "With spin–orbit coupling a gap in r²SCAN is usually too narrow, so it needn't be nearer the real one than the gap without."], "caution": "The crystal's structure or ground state is in some doubt; see the notes after the results.", "values": {"r²SCAN_gap_without_the_coupling_eV": 2.82, "r²SCAN_gap_with_the_coupling_eV": 2.68, "valence_top_at": "near k = (0.92, 0.06, 0.06)", "conduction_bottom_at": "near k = (0.54, 0.47, −0.55)", "valence_spin_splitting_meV": 5, "valence_spin_splitting_coefficient_α_eV_Å": "under 0.05", "conduction_spin_splitting_meV": 12, "conduction_spin_splitting_coefficient_α_eV_Å": 0.15}, "structure": {"cell": {"a": 13.112, "b": 6.528, "c": 9.347, "beta": 126.61}, "sites": [["Ir", "4a", 0, 0.2416, 0], ["P", "4a", 0.1365, 0.1012, 0.8199], ["P", "4a", 0.245, 0.4482, 0.7406], ["P", "4a", 0.3625, 0.0889, 0.6785], ["O", "4a", 0.0243, 0.1134, 0.8237], ["O", "4a", 0.1196, 0.0249, 0.1742], ["O", "4a", 0.1539, 0.417, 0.087], ["O", "4a", 0.1716, 0.3241, 0.798], ["O", "4a", 0.2623, 0.0384, 0.0056], ["O", "4a", 0.2853, 0.2893, 0.6539], ["O", "4a", 0.355, 0.4603, 0.4104], ["O", "4a", 0.3905, 0.0207, 0.3383], ["O", "4a", 0.4741, 0.1402, 0.6799]], "relaxed_in": "r²SCAN", "starting_structure": "a calculated one from the Alexandria database"}, "ground_state": {"method": "r²SCAN", "program": "dft", "energy_above_hull_meV_per_atom": 16, "magnetic_order": "none"}, "notes_on_the_results": {"notes": ["Without the coupling, the valence edge at the zone-boundary point k = (1, 0, 0) has three levels within 352 meV. With it, the second pair of levels there lies 186 meV lower than the first, and the third 662 meV lower. The closest fit to one threefold level has a split-off energy of 514 meV. That doesn't count as a value, since levels so far apart may be unrelated, and fit by chance.", "Without the coupling, the conduction edge isn't a threefold level that lies clear of the other bands, so it gets no split-off energy.", "Spins at the valence edge: the band's two branches lie 5.2 meV apart. The edge lies 0.069 Å⁻¹ from the zone-boundary point k = (1, 0, 0), where time reversal makes them meet, and under 1 meV higher than the band there. Near that point they have no splitting that is linear in k, or one with a coefficient under 0.05 eV Å. The fit gives about 0.045, which is too small to be resolved here.", "Spins at the conduction edge: the band's two branches lie 12 meV apart. The edge lies 0.047 Å⁻¹ from the zone-boundary point k = (0.5, 0.5, −0.5), where time reversal makes them meet, and 3.2 meV lower than the band there. Near that point they part by 2αk, with a linear coefficient α of 0.15 eV Å roughly along [1 3 2] and next to nothing across it. The spins keep mostly to one axis, roughly along [0 1 −3]. Their component along it makes up 97% of their squared length, with each direction of k weighted by its splitting squared. The points that are equivalent to it, or nearly, have other axes, and over them all the share is 92%. Rashba's pattern makes up 45% of the spins' squared length, with the same weights.", "The remaining notes are on the crystal's structure and ground state.", "The crystal lies 16 meV per atom above another structure of this formula, one from the Materials Project in space group P-1."]}, "run_times": {"this_property": ["r²SCAN+SOC single point with band energies (26 atoms, 36 k-points, with a search for the band edges over many further k-points): 1.7 min on 16 vCPUs (AMD EPYC)."]}}